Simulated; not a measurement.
{"formula": "Ba(H2Se)(SeH)2", "space_group": "Pmc2_1", "property": "relaxed structure and formation energy", "method": {"name": "r²SCAN+rVV10", "program": "dft", "known_error": "On layered crystals in our tests, it missed measured formation enthalpies by 0.08 eV per atom and volumes by 1.9% on average. Its competing phases and elements may have used any of our builds. Put on one zero, their energies agreed within 0.13 meV per atom in nine of ten, but about one magnetic run in fifty ended in another state."}, "notes": ["A learned potential took the relaxation's first steps, and DFT finished it. No distortion of lower symmetry was looked for, except any that an order of spins or orbitals brings, so the crystal may be unstable against one.", "The hull is built from a list of measured and predicted phases of these elements, in the same method. Most of those were relaxed by a learned potential and then loosely by DFT, which in a few left the potential's cell as it was.", "The formation energy leaves out zero-point energy, which matters with so much hydrogen.", "A label such as H1 counts that element's sites, in the structure's order.", "The formation energy is relative to bcc Ba, H₂ molecules and trigonal Se.", "The gap in r²SCAN+rVV10 is typically 20 to 30% too narrow, by our tests."], "caution": "Some of these results are doubtful; see the notes after them.", "structure": {"cell": {"a": 4.695, "b": 9.821, "c": 7.045}, "sites": [["Ba", "2a", 0, 0.1762, 0], ["H", "2b", 0.5, 0.1097, 0.4357], ["H", "2b", 0.5, 0.405, 0.2002], ["H", "4c", 0.2235, 0.3885, 0.5126], ["Se", "2a", 0, 0.2785, 0.5077], ["Se", "2b", 0.5, -0.021, 0.768], ["Se", "2b", 0.5, 0.4102, 0.9914]], "relaxed_in": "r²SCAN+rVV10", "before_relaxation": {"source": "a calculated one from the Open Quantum Materials Database", "space_group": "Pmc2_1", "cell": {"a": 4.797, "b": 8.424, "c": 8.469}, "sites": [["Ba", "2a", 0, 0.1395, 0], ["H", "2b", 0.5, 0.0986, 0.3055], ["H", "2b", 0.5, 0.4786, 0.1628], ["H", "4c", 0.2263, 0.3793, 0.428], ["Se", "2a", 0, 0.2559, 0.3874], ["Se", "2b", 0.5, 0.0547, 0.7172], ["Se", "2b", 0.5, 0.4155, 0.9984]]}}, "values": {"formation_energy_eV_per_atom": -0.628, "energy_above_hull_meV_per_atom": 8, "cohesive_energy_eV_per_atom": 3.09, "band_gap_eV": 3.43, "gap_is_direct": false, "least_direct_gap_eV": 3.47, "density_g_per_cm3": 3.87, "volume_Å3_per_atom": 20.3, "magnetic_order": "none", "dimensions_of_bonding": 2, "is_polar": true, "nearest_neighbours_Å": {"H–Se": 1.47, "Ba–Se": 3.29}, "neighbours": {"Ba": "8 Se at 3.29 to 3.72 Å", "H1 and H2": "1 Se at 1.47 Å, facing 1 Se at 2.67 to 2.74 Å (Se–H···Se 115 to 137°)", "H3": "1 Se at 1.51 Å, facing 1 Se at 2.37 Å (Se–H···Se 168°)", "Se1": "2 H at 1.51 Å (88° apart) and 2 Ba at 3.61 and 3.72 Å (Ba–Se–Ba 148°)", "Se2": "1 H at 1.47 Å and 4 Ba (2 at 3.38 and 2 at 3.45 Å)", "Se3": "1 H at 1.47 Å and 2 Ba at 3.29 Å (Ba–Se–Ba 91°)"}, "lowest_mixture_of_other_formulas": [{"formula": "H2", "space_group": "I4/mmm", "share_of_atoms": 0.5, "formation_energy_eV_per_atom": -0.004, "structure_is_from": "the Materials Project"}, {"formula": "BaSe3", "space_group": "P-42_1m", "share_of_atoms": 0.5, "formation_energy_eV_per_atom": -1.266, "structure_is_from": "the Materials Project"}], "energy_above_that_mixture_meV_per_atom": 8}, "notes_on_the_results": {"notes": ["The crystal's relaxation moved far from the starting structure.", "Through its 8 Se, Ba shares faces with 2 Ba, edges with 2 Ba, and corners with 6 Ba.", "The strongest bonds, judged by their lengths, form layers, and the shortest contact between those is H–Se at 2.37 Å. Between atoms other than H it is Se–Se at 3.86 Å.", "No moments survive from a start with parallel spins.", "The band gap is indirect, from Γ to the zone-boundary point k = (0, 0.5, 0). The least direct gap lies at the zone-boundary point k = (0, 0.5, 0). Here k is in the reciprocal axes of the conventional cell."]}, "run_times": {"relaxation_and_ground_state": ["The learned potential PET-MAD, first guess at the structure, which DFT may not use (16 atoms): 10 s on 4 vCPUs (AMD EPYC).", "r²SCAN+rVV10 single point (16 atoms, 24 k-points, spin-polarised): 29 s on 4 vCPUs (Intel Xeon).", "r²SCAN+rVV10 relaxation, 3 runs (16 atoms): from 8 s (36 k-points, 2 steps) to 23 s (24 k-points, 14 steps) on 16 vCPUs (Intel Xeon), summing to 40 s.", "r²SCAN+rVV10 single point with band energies (16 atoms, 36 k-points, bands at 67 k-points): 13 s on 16 vCPUs (Intel Xeon).", "r²SCAN+rVV10 single point with band energies (16 atoms, 36 k-points, bands at 8 k-points): 22 s on 4 vCPUs (Intel Xeon).", "Together these used 18 vCPU-minutes."]}}